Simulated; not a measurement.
{"formula": "Be4Te3Se", "space_group": "P-4m2", "property": "doping limits", "method": {"name": "r²SCAN supercells of the charged native defects, at one k-point, corrected for their size, and set against HSE06's band edges", "program": "VASP 6.6.1, with our DFT code for the band edges and the permittivity, and pydefect 0.10.1 for the correction", "known_error": "Where two crystals' limits differed by 0.75 eV or more, the one with the lower value had reached the higher measured carrier density in 26 of 26 p-type pairs, mostly against three oxides, and 36 of 47 n-type ones, and in wide gaps the limits can be too hopeful by 0.7 eV or more."}, "notes": ["The limits are from vacancies of Be, Te and Se; interstitial Be, Te and Se; the antisites Se on Be, Te on Be, Be on Se and Be on Te. Net charges are in brackets, with any spin. With its electrons paired, each is taken at its usual charges, or, if it has none, at growing charges of both signs, up to one that is too great for it, and beyond 4 only as far as its ions' full charges lead. Unpaired electrons are tried where one of those states has a level for them. A listed state needn't be the defect's stable one anywhere in the gap, and at a high charge may include carriers that the host traps beside it. The supercell has 64 atoms, and its images lie 11.1 Å apart. There, at one mean-value k-point, away from Γ, VASP relaxed 68 defect structures with PBEsol, and then, with r²SCAN, each defect's best at each charge that it held. A relaxation stops, often at its first step in the second functional, once it is predicted to gain under 4 meV more in the first or 8 meV in the second, and that gain is counted. One that runs out of steps may have up to 50 meV left. The size correction (after Kumagai and Oba) uses a static permittivity of 8.1 to 8.2 by axis.", "A limit is the Fermi level at which the first of these native defects costs nothing, and says nothing of whether a dopant dissolves or is shallow.", "The remaining notes are on the crystal's structure and ground state.", "The gap in r²SCAN is typically 20 to 30% too narrow, by our tests.", "With spin–orbit coupling a gap in r²SCAN is usually too narrow, so it needn't be nearer the real one than the gap without."], "caution": "Some of these results are doubtful; see the notes after them.", "structure": {"cell": {"a": 3.92, "c": 11.049}, "sites": [["Be", "2g", 0, 0.5, 0.13], ["Be", "2g", 0, 0.5, 0.6103], ["Te", "1a", 0, 0, 0], ["Te", "2f", 0.5, 0.5, 0.2595], ["Se", "1d", 0, 0, 0.5]], "relaxed_in": "r²SCAN", "starting_structure": "a calculated one, made by putting other elements into a structure from the Materials Project or the Crystallography Open Database and relaxing it with the learned potential PET-OMat"}, "values": {"host_band_gap_eV": 2.63, "p_type_limit_above_valence_band_eV": -0.72, "n_type_limit_below_conduction_band_eV": 0.57, "growth_for_these_limits": "the best for each doping"}, "ground_state": {"method": "r²SCAN", "program": "our DFT code", "energy_above_hull_meV_per_atom": 28, "magnetic_order": "none"}, "notes_on_the_results": {"notes": ["Aligned by the mean electrostatic potential, HSE06's valence-band top lies 0.30 eV below r²SCAN's, and its conduction-band bottom 0.03 eV above r²SCAN's, whose gap is 2.30 eV with the supercell's settings. These values leave out spin–orbit coupling, which narrows the ground state's gap by 0.28 eV. The chemical potentials are bounded by the crystal's competing phases, calculated in our DFT code with r²SCAN at 0 K. Any lower form of its own formula is ignored. These energies put the crystal 28 meV per atom above its competing phases of other formulas, which is within the functional's error, so it is taken as level with them, which narrows the chemical potentials' range or fixes them.", "p-type limit: −0.72 eV, counted from the valence-band top into the gap, and so inside the band. Only with the Fermi level there would the Se vacancy (2+) cost nothing. This is with chemical potentials, counted from the elements at 0 K, of −0.93 eV for Be, 0.00 eV for Te and −0.95 eV for Se, in equilibrium with elemental Te, solid BeSe from the Materials Project and solid BeTe from the Materials Project.", "In that growth, with the Fermi level at the valence-band top, the formation energies, in the order in which the donors would pin it, are 1.44 eV for the Se vacancy (2+), 1.83 eV for interstitial Be (2+), 1.83 eV for Te on Be (2+), 2.03 eV for the Te vacancy (2+), 2.44 eV for Se on Be (2+), 5.05 eV for Be on Te (4+), 5.34 eV for Be on Te (3+, spin 1/2), 2.10 eV for Te on Be (+, spin 1/2), 4.83 eV for Be on Te (2+), 4.91 eV for Be on Se (2+), 2.78 eV for Se on Be (+, spin 1/2), 2.80 eV for the Se vacancy (+, spin 1/2), 3.26 eV for the Te vacancy (+, spin 1/2), 3.60 eV for interstitial Be (+, spin 1/2), 5.06 eV for Be on Se (+, spin 1/2) and 5.57 eV for Be on Te (+, spin 1/2). Where a defect costs more at a greater charge, by these energies it never takes that charge with the Fermi level in the gap. Around the Se vacancy (2+), its 4 nearest Be (at first 2.31 Å away) move about 0.7 Å outwards.", "n-type limit: 0.57 eV, counted from the conduction-band bottom into the gap. With the Fermi level there, the Be vacancy (2−) costs nothing. This is with chemical potentials, counted from the elements at 0 K, of 0.00 eV for Be, −0.93 eV for Te and −1.88 eV for Se, in equilibrium with elemental Be, solid BeSe from the Materials Project and solid BeTe from the Materials Project.", "In that growth, with the Fermi level at the conduction-band bottom, the formation energies, in the order in which the acceptors would pin it, are −1.15 eV for the Be vacancy (2−), 0.84 eV for the Be vacancy (−, spin 1/2), 2.97 eV for the Te vacancy (3−, spin 1/2), 4.62 eV for Be on Se (4−), 4.76 eV for Be on Te (4−), 3.65 eV for Be on Se (3−, spin 1/2), 3.95 eV for Be on Te (3−, spin 1/2), 4.03 eV for the Se vacancy (3−, spin 1/2), 2.73 eV for the Te vacancy (2−), 3.14 eV for the Se vacancy (2−), 3.22 eV for Be on Se (2−), 3.47 eV for interstitial Se (2−), 3.63 eV for Be on Te (2−), 4.19 eV for interstitial Te (2−), 3.31 eV for Be on Se (−, spin 1/2), 3.32 eV for the Se vacancy (−, spin 1/2), 3.45 eV for the Te vacancy (−, spin 1/2), 3.61 eV for Be on Te (−, spin 1/2), 4.36 eV for interstitial Se (−, spin 1/2) and 4.84 eV for interstitial Te (−, spin 1/2). Where a defect costs more at a greater charge, by these energies it never takes that charge with the Fermi level in the gap. Around the Be vacancy (2−), its 2 nearest Se (at first 2.31 Å away) move about 0.1 Å outwards, and its 2 nearest Te (at first 2.43 Å away) move about 0.1 Å inwards.", "HSE06 often falls short in a gap this wide. DD-RSH-CAM, a hybrid whose exact exchange follows the crystal's screening in r²SCAN, puts the band edges 2.9 eV apart, by our DFT code and without spin–orbit coupling. With its edges in place of HSE06's, the same defects would give a p-type limit of −0.64 eV and an n-type limit of 0.77 eV. In our tests on four oxides and nitrides, published n-type limits lay within about 0.2 eV of DD-RSH-CAM's, and three p-type ones between the two hybrids'.", "Se on Be (4+), Se on Be (3+), Te on Be (4+), Te on Be (3+), Be on Se (4+) and Be on Se (3+) are left out, since each doesn't hold that charge here, and takes electrons from the valence band or from distant atoms. Whether a defect holds a charge was tested only in PBEsol or r²SCAN, so a state that is left out might be held with the Fermi level between r²SCAN's band edge and HSE06's. The p-type limit lies beyond r²SCAN's own band edge, so such a state could pin the Fermi level sooner. A hole or an electron in a wide orbital that is made of a band's own states is taken to move with that band's edge from r²SCAN to HSE06. The formation energies above include that change, which is 0.03 eV for the Se vacancy (3−, spin 1/2) and 0.30 eV for the Be vacancy (−, spin 1/2). Far inside a band, a charge state that wasn't calculated can form first. So may one that the defect doesn't hold at the band's edge. Such a limit can therefore be too hopeful, by up to about 1 eV."]}, "run_times": {"this_property": ["Our DFT code, r²SCAN single point (8 atoms, 50 k-points): 6 s on 4 vCPUs (AMD EPYC).", "Our DFT code, HSE06 single point with band energies (8 atoms, 50 k-points, bands at 3 k-points): 40 s on 16 vCPUs (AMD EPYC).", "Our DFT code, r²SCAN single point with band energies (8 atoms, 128 k-points, bands at 4 k-points): 10 s on 4 vCPUs (AMD EPYC).", "Our DFT code, r²SCAN DFPT Γ-point phonons, permittivity and Born charges with their ground state (8 atoms, 100 k-points, further k-points of its own for the field's response): 30 s on 16 vCPUs (AMD EPYC).", "pydefect, finite-size charge corrections, 104 runs: 2 to 3 s each on 4 vCPUs, summing to 4.8 min.", "Our DFT code, r²SCAN DFPT permittivity and Born charges with their ground state (8 atoms, 100 k-points, further k-points of its own for the field's response): 52 s on 4 vCPUs (AMD EPYC).", "Our DFT code, RPA@r²SCAN dielectric matrix at one q-point with its ground state (8 atoms, 4 k-points, 708 empty bands, 150 eV screening cutoff): 9 s on 16 vCPUs (AMD EPYC).", "Our DFT code, DD-RSH-CAM single point (8 atoms, 50 k-points): 30 s on 16 vCPUs (AMD EPYC).", "Our DFT code, DD-RSH-CAM's screened stand-in single point with band energies (8 atoms, 50 k-points, bands at 3 k-points): 43 s on 16 vCPUs (AMD EPYC).", "Its runs, timed or not, include those on the perfect crystal, and any on an element, but not those behind its hull of competing phases."]}}